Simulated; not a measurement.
{"material": "ScP on AlN(10-10)", "family": "contacts to nitride semiconductors", "design": {"semiconductor": "AlN", "face": "(10-10)", "contact": "ScP"}, "name": "ScP on AlN(10-10)", "semiconductor": "AlN", "semiconductor_face": "(10-10)", "contact": "ScP", "contact_structure": "relaxed from COD 2310238", "contact_space_group": "Fm-3m", "spin": "none, so any magnetic order is left out", "terminating_element": null, "segregated_element": null, "method": "Periodic cells of alternating semiconductor and contact, each with two interfaces and its own orientation of the contact, which takes the strain. The learned potential PET-MAD chose each cell's endings and arrangement. Our DFT code then relaxed all but the semiconductor's middle in r²SCAN (PAW, 480 eV). A barrier joins r²SCAN's Fermi level to the bulk's HSE06 band edges through the electrostatic potential in that middle, with spin–orbit coupling in the valence edge. It and the interface energy are means of the cell's two interfaces. The interface energy is against the bulk semiconductor and the strained contact, whose strain energy is the learned potential's, at the chemical potentials given, which are in the middle of any range that is left free, and against the pure element for any added atoms. That with no reservoir has each cell at the potentials that favour it least, of those that the two crystals allow. A relaxation has settled once its forces are under 0.12 eV/Å and the next step promises under 0.03 eV, or once they are under 0.35 eV/Å and two steps have gained under 0.03 eV.", "check_against_measurements": {"summary": "This method failed its comparison with measurements on such contacts. Against published electron barriers of 13 contacts on GaN and AlN, it was 1.16 eV off (root mean square), though studies of n-type and p-type layers differ by more than that among themselves. Within one study, the difference between two contacts was 1.00 eV off, which is worse than the 0.42 eV of predicting none. AlGaN₂, BN, most compounds and interface energies are unchecked. That comparison came before the search was made to favour stoichiometric faces, and a rerun of most of its cases was still worse than predicting none. The calculated gaps of GaN and AlN are 3.15 and 5.61 eV, against a measured 3.43 (Liu et al., MRS Proceedings) and 6.02 (Physical Review B 82, 075208, 2010). So these values are this method's, and aren't known to be a real contact's.", "properties": {}}, "notes": ["with one cell, the barrier is that of the arrangement found, and another search could give a different one", "every interface is clean and at 0 K; the search lets the outer 3 to 4 Å of each crystal mix, which for a reactive metal can take up most or all of the contact, as that may be only 11 Å thick", "the search is short and can miss the lowest arrangement, and the barriers have no image lowering or band bending", "the k-mesh is shifted to leave out the zone's centre, so states at a band's very edge aren't sampled; a negative barrier means that the Fermi level lies in the band, and its size is rough", "VASP supplied the band edges' small steps from the k-mesh to the true extrema, and the spin–orbit shift", "in choosing the cells, any more or less N than a stoichiometric face has was priced at whichever end of the semiconductor's range of chemical potentials favours it least"], "electron_barrier_eV": 1.61, "hole_barrier_eV": 4.0, "hse06_band_gap_eV": 5.61, "interface_energy_J_per_m2": 2.53, "interface_energy_with_no_reservoir_J_per_m2": 2.75, "values_are": "means over the cells", "cells_without_a_result": 0, "barrier_standard_error_eV": 0.27, "barrier_standard_error_is": "from the 0.27 eV by which such a contact's cells usually scatter", "chemical_potentials_against_the_elements_eV": {"Al": -1.63, "N": -1.63, "Sc": -1.71, "P": -1.71}, "cells": [{"contact_face": "(111)", "contact_strains_percent": [5.8, -4.6], "area_angstrom2": 61.8, "formula": "Al72N72P20Sc21", "electron_barrier_eV": 1.61, "hole_barrier_eV": 4.0, "interface_energy_J_per_m2": 2.53, "k_mesh": [4, 4, 1], "largest_force_eV_per_angstrom": 0.039, "relaxation_settled": true, "thickest_mixed_layer_angstrom": 0.0, "contact_atoms": 41, "contact_atoms_over_3.6_angstrom_from_the_semiconductors": 25, "structure_from_the_learned_potential": {"lattice_angstrom": [[-6.212, 0.0, 0.0], [-3.106, -9.947, 0.0], [2.734, 4.475, 37.626]], "species": ["Sc", "Sc", "Sc", "Sc", "Sc", "P", "P", "P", "P", "P", "Sc", "Sc", "Sc", "Al", "Al", "N", "N", "N", "N", "Al", "Al", "N", "N", "Al", "N", "N", "Al", "Al", "Al", "N", "Al", "N", "Al", "Al", "N", "Al", "N", "N", "N", "N", "N", "Al", "Al", "Al", "Al", "Al", "N", "Al", "N", "Al", "N", "Al", "N", "Al", "N", "Al", "N", "Al", "N", "Al", "N", "Al", "N", "Al", "N", "Al", "N", "Al", "N", "Al", "N", "Al", "N", "Al", "N", "Al", "N", "Al", "N", "Al", "N", "Al", "N", "Al", "N", "Al", "N", "Al", "N", "Al", "N", "Al", "N", "Al", "N", "Al", "N", "Al", "N", "Al", "N", "Al", "N", "Al", "N", "Al", "N", "Al", "N", "Al", "N", "Al", "N", "Al", "N", "Al", "N", "Al", "N", "Al", "N", "Al", "N", "Al", "N", "Al", "Al", "Al", "Al", "N", "N", "N", "N", "N", "Al", "N", "Al", "Al", "N", "Al", "N", "Al", "Al", "Al", "N", "N", "Al", "N", "N", "Al", "Al", "N", "N", "N", "N", "Al", "Al", "Sc", "Sc", "Sc", "P", "P", "P", "P", "P", "Sc", "Sc", "Sc", "Sc", "Sc", "P", "P", "P", "P", "P", "Sc", "Sc", "Sc", "Sc", "Sc", "P", "P", "P", "P", "P"], "cartesian_positions_angstrom": [[-5.722, -1.301, -15.855], [-2.616, -3.296, -15.833], [-2.525, -7.262, -15.734], [-5.682, -5.347, -15.689], [-5.693, -9.176, -15.683], [-3.647, -1.235, -14.418], [-6.728, -7.26, -14.312], [-6.724, -3.365, -14.36], [-3.593, -5.044, -13.804], [-3.582, -9.405, -13.767], [-1.63, -1.659, -13.035], [-4.746, -2.863, -12.951], [-4.7, -7.228, -12.878], [-3.118, -5.104, -11.321], [-9.322, -9.887, -11.319], [-6.212, -1.874, -11.306], [-3.086, -1.918, -11.254], [-3.19, -6.945, -11.161], [-6.112, -6.902, -11.146], [-6.209, -5.098, -11.048], [-3.116, -0.074, -11.018], [-4.648, -4.32, -10.422], [-1.581, -4.423, -10.418], [-7.77, -7.459, -10.407], [-7.786, -9.365, -10.386], [-4.653, -9.38, -10.316], [-1.528, -2.529, -10.31], [-4.675, -2.423, -10.263], [-4.639, -7.483, -10.149], [-7.763, -6.892, -8.565], [-7.783, -5.004, -8.522], [-1.547, -1.918, -8.547], [-4.649, -4.961, -8.506], [-4.677, 0.028, -8.496], [-4.661, -1.871, -8.514], [-1.542, -0.029, -8.479], [-4.656, -6.844, -8.442], [-6.22, -4.38, -7.668], [-3.104, -4.372, -7.65], [-6.212, -9.357, -7.646], [-3.112, -9.348, -7.628], [-3.101, -2.48, -7.61], [-6.227, -7.452, -7.601], [-6.215, -2.486, -7.607], [-3.088, -7.448, -7.595], [-3.105, -4.961, -5.812], [-3.099, -6.855, -5.833], [-6.213, -4.964, -5.818], [-6.218, -6.859, -5.836], [-3.105, -9.937, -5.805], [-6.213, -1.888, -5.845], [-6.213, -9.936, -5.812], [-3.104, -1.886, -5.846], [-4.659, -7.446, -4.931], [-4.659, -9.345, -4.931], [-7.765, -7.446, -4.931], [-7.765, -9.345, -4.931], [-1.553, -2.472, -4.931], [-1.553, -4.371, -4.931], [-4.659, -2.472, -4.931], [-4.659, -4.371, -4.931], [-1.553, -4.959, -3.138], [-7.765, -6.858, -3.138], [-4.659, -4.959, -3.138], [-4.659, -6.858, -3.138], [-7.765, -9.932, -3.138], [-4.659, -1.885, -3.138], [-4.659, -9.932, -3.138], [-1.553, -1.885, -3.138], [-3.106, -7.446, -2.242], [-3.106, -9.345, -2.242], [-6.212, -7.446, -2.242], [-6.212, -9.345, -2.242], [-6.212, -2.472, -2.242], [-6.212, -4.371, -2.242], [-3.106, -2.472, -2.242], [-3.106, -4.371, -2.242], [-6.212, -4.959, -0.448], [-6.212, -6.858, -0.448], [-3.106, -4.959, -0.448], [-3.106, -6.858, -0.448], [-6.212, -9.932, -0.448], [-3.106, -1.885, -0.448], [-3.106, -9.932, -0.448], [-6.212, -1.885, -0.448], [-7.765, -7.446, 0.448], [-7.765, -9.345, 0.448], [-4.659, -7.446, 0.448], [-4.659, -9.345, 0.448], [-4.659, -2.472, 0.448], [-4.659, -4.371, 0.448], [-1.553, -2.472, 0.448], [-1.553, -4.371, 0.448], [-4.659, -4.959, 2.242], [-4.659, -6.858, 2.242], [-1.553, -4.959, 2.242], [-7.765, -6.858, 2.242], [-4.659, -9.932, 2.242], [-1.553, -1.885, 2.242], [-7.765, -9.932, 2.242], [-4.659, -1.885, 2.242], [-6.212, -7.446, 3.138], [-6.212, -9.345, 3.138], [-3.106, -7.446, 3.138], [-3.106, -9.345, 3.138], [-3.106, -2.472, 3.138], [-3.106, -4.371, 3.138], [-6.212, -2.472, 3.138], [-6.212, -4.371, 3.138], [-3.106, -4.959, 4.931], [-3.106, -6.858, 4.931], [-6.212, -4.959, 4.931], [-6.212, -6.858, 4.931], [-3.106, -9.932, 4.931], [-6.212, -1.885, 4.931], [-6.212, -9.932, 4.931], [-3.106, -1.885, 4.931], [-4.659, -7.449, 5.805], [-4.658, -9.348, 5.845], [-7.764, -7.448, 5.812], [-7.767, -9.346, 5.846], [-1.551, -2.476, 5.818], [-1.547, -4.371, 5.836], [-4.66, -2.474, 5.812], [-4.666, -4.368, 5.832], [-4.676, -4.96, 7.595], [-1.549, 0.001, 7.606], [-7.75, -4.964, 7.6], [-4.664, 0.008, 7.609], [-4.653, -6.86, 7.627], [-7.765, -6.868, 7.646], [-4.661, -1.884, 7.651], [-1.545, -1.892, 7.668], [-3.109, -4.356, 8.442], [-3.117, -7.487, 8.478], [-6.211, -9.331, 8.514], [-6.194, -7.431, 8.495], [-3.116, -2.473, 8.509], [-3.112, -9.377, 8.545], [-6.193, -2.516, 8.522], [-6.214, -4.404, 8.564], [-3.125, -4.996, 10.149], [-6.194, -9.881, 10.264], [-6.236, -0.043, 10.307], [-3.111, -6.892, 10.315], [-6.19, -6.878, 10.382], [-6.206, -4.972, 10.406], [-6.183, -1.936, 10.416], [-3.114, -1.832, 10.427], [-7.754, -7.534, 11.015], [-1.553, -2.61, 11.054], [-1.652, -4.413, 11.147], [-4.575, -4.458, 11.161], [-7.786, -9.377, 11.253], [-4.656, -9.335, 11.305], [-4.655, -7.4, 11.317], [-4.646, -2.619, 11.323], [-3.055, -4.74, 12.879], [-3.015, -0.384, 12.951], [-3.026, -9.121, 13.034], [-4.17, -6.918, 13.764], [-4.162, -2.563, 13.807], [-1.035, -0.883, 14.354], [-7.24, -4.77, 14.304], [-7.218, -8.7, 14.41], [-8.28, -6.69, 15.671], [-2.068, -2.859, 15.691], [-5.228, -4.773, 15.725], [-5.138, -0.815, 15.832], [-5.142, -8.764, 15.843], [-3.041, -0.824, 17.308], [-3.042, -8.74, 17.288], [-6.172, -6.746, 17.235], [-3.105, -4.777, 17.266], [-6.159, -2.811, 17.246], [-7.177, -4.775, 18.823], [-4.055, -2.803, 18.8], [-0.942, -0.813, 18.838], [-7.171, -8.756, 18.812], [-4.078, -6.76, 18.774], [-1.917, -2.795, 20.353], [-5.062, -0.82, 20.381], [-5.086, -8.78, 20.328], [-8.2, -6.747, 20.316], [-5.077, -4.759, 20.376]]}, "structure_relaxed_in_r2scan": {"lattice_angstrom": [[-6.212, 0.0, 0.0], [-3.106, -9.947, 0.0], [2.776, 4.475, 37.434]], "species": ["Sc", "Sc", "Sc", "Sc", "Sc", "P", "P", "P", "P", "P", "Sc", "Sc", "Sc", "Al", "Al", "N", "N", "N", "N", "Al", "Al", "N", "N", "Al", "N", "N", "Al", "Al", "Al", "N", "Al", "N", "Al", "Al", "N", "Al", "N", "N", "N", "N", "N", "Al", "Al", "Al", "Al", "Al", "N", "Al", "N", "Al", "N", "Al", "N", "Al", "N", "Al", "N", "Al", "N", "Al", "N", "Al", "N", "Al", "N", "Al", "N", "Al", "N", "Al", "N", "Al", "N", "Al", "N", "Al", "N", "Al", "N", "Al", "N", "Al", "N", "Al", "N", "Al", "N", "Al", "N", "Al", "N", "Al", "N", "Al", "N", "Al", "N", "Al", "N", "Al", "N", "Al", "N", "Al", "N", "Al", "N", "Al", "N", "Al", "N", "Al", "N", "Al", "N", "Al", "N", "Al", "N", "Al", "N", "Al", "N", "Al", "N", "Al", "Al", "Al", "Al", "N", "N", "N", "N", "N", "Al", "N", "Al", "Al", "N", "Al", "N", "Al", "Al", "Al", "N", "N", "Al", "N", "N", "Al", "Al", "N", "N", "N", "N", "Al", "Al", "Sc", "Sc", "Sc", "P", "P", "P", "P", "P", "Sc", "Sc", "Sc", "Sc", "Sc", "P", "P", "P", "P", "P", "Sc", "Sc", "Sc", "Sc", "Sc", "P", "P", "P", "P", "P"], "cartesian_positions_angstrom": [[-5.733, -1.318, -15.775], [-2.632, -3.302, -15.752], [-2.538, -7.29, -15.673], [-5.706, -5.364, -15.655], [-5.71, -9.212, -15.653], [-3.687, -1.206, -14.27], [-6.735, -7.296, -14.231], [-6.769, -3.469, -14.188], [-3.578, -5.073, -13.756], [-3.558, -9.402, -13.729], [-1.608, -1.648, -12.992], [-4.734, -2.919, -12.893], [-4.696, -7.236, -12.867], [-3.126, -5.086, -11.312], [-9.324, -9.871, -11.316], [-6.211, -1.849, -11.236], [-3.078, -1.904, -11.193], [-3.187, -6.912, -11.098], [-6.115, -6.852, -11.109], [-6.222, -5.032, -11.197], [-3.118, -0.027, -11.167], [-4.662, -4.292, -10.406], [-1.577, -4.41, -10.391], [-7.76, -7.435, -10.414], [-7.77, -9.346, -10.378], [-4.669, -9.355, -10.31], [-1.53, -2.516, -10.297], [-4.661, -2.39, -10.249], [-4.653, -7.462, -10.147], [-7.761, -6.882, -8.534], [-7.775, -4.994, -8.557], [-1.546, -1.903, -8.51], [-4.658, -4.944, -8.554], [-4.666, 0.046, -8.534], [-4.659, -1.855, -8.479], [-1.55, -0.011, -8.519], [-4.659, -6.829, -8.418], [-6.219, -4.37, -7.654], [-3.106, -4.368, -7.648], [-6.21, -9.346, -7.632], [-3.111, -9.341, -7.629], [-3.099, -2.472, -7.615], [-6.226, -7.442, -7.606], [-6.214, -2.475, -7.609], [-3.09, -7.439, -7.608], [-3.106, -4.959, -5.838], [-3.1, -6.855, -5.817], [-6.213, -4.96, -5.84], [-6.218, -6.856, -5.816], [-3.105, -9.932, -5.83], [-6.212, -1.884, -5.824], [-6.213, -9.933, -5.832], [-3.104, -1.884, -5.826], [-4.659, -7.446, -4.931], [-4.659, -9.345, -4.931], [-7.765, -7.446, -4.931], [-7.765, -9.345, -4.931], [-1.553, -2.472, -4.931], [-1.553, -4.371, -4.931], [-4.659, -2.472, -4.931], [-4.659, -4.371, -4.931], [-1.553, -4.959, -3.138], [-7.765, -6.858, -3.138], [-4.659, -4.959, -3.138], [-4.659, -6.858, -3.138], [-7.765, -9.932, -3.138], [-4.659, -1.885, -3.138], [-4.659, -9.932, -3.138], [-1.553, -1.885, -3.138], [-3.106, -7.446, -2.242], [-3.106, -9.345, -2.242], [-6.212, -7.446, -2.242], [-6.212, -9.345, -2.242], [-6.212, -2.472, -2.242], [-6.212, -4.371, -2.242], [-3.106, -2.472, -2.242], [-3.106, -4.371, -2.242], [-6.212, -4.959, -0.448], [-6.212, -6.858, -0.448], [-3.106, -4.959, -0.448], [-3.106, -6.858, -0.448], [-6.212, -9.932, -0.448], [-3.106, -1.885, -0.448], [-3.106, -9.932, -0.448], [-6.212, -1.885, -0.448], [-7.765, -7.446, 0.448], [-7.765, -9.345, 0.448], [-4.659, -7.446, 0.448], [-4.659, -9.345, 0.448], [-4.659, -2.472, 0.448], [-4.659, -4.371, 0.448], [-1.553, -2.472, 0.448], [-1.553, -4.371, 0.448], [-4.659, -4.959, 2.242], [-4.659, -6.858, 2.242], [-1.553, -4.959, 2.242], [-7.765, -6.858, 2.242], [-4.659, -9.932, 2.242], [-1.553, -1.885, 2.242], [-7.765, -9.932, 2.242], [-4.659, -1.885, 2.242], [-6.212, -7.446, 3.138], [-6.212, -9.345, 3.138], [-3.106, -7.446, 3.138], [-3.106, -9.345, 3.138], [-3.106, -2.472, 3.138], [-3.106, -4.371, 3.138], [-6.212, -2.472, 3.138], [-6.212, -4.371, 3.138], [-3.106, -4.959, 4.931], [-3.106, -6.858, 4.931], [-6.212, -4.959, 4.931], [-6.212, -6.858, 4.931], [-3.106, -9.932, 4.931], [-6.212, -1.885, 4.931], [-6.212, -9.932, 4.931], [-3.106, -1.885, 4.931], [-4.66, -7.444, 5.83], [-4.658, -9.344, 5.824], [-7.763, -7.445, 5.833], [-7.766, -9.344, 5.826], [-1.552, -2.473, 5.841], [-1.547, -4.369, 5.816], [-4.659, -2.472, 5.838], [-4.665, -4.368, 5.817], [-4.676, -4.95, 7.609], [-1.551, 0.013, 7.61], [-7.751, -4.954, 7.607], [-4.666, 0.016, 7.616], [-4.655, -6.853, 7.628], [-7.767, -6.858, 7.633], [-4.66, -1.879, 7.649], [-1.546, -1.881, 7.654], [-3.106, -4.342, 8.419], [-3.11, -7.47, 8.517], [-6.212, -9.315, 8.481], [-6.204, -7.413, 8.535], [-3.107, -2.457, 8.553], [-3.113, -9.363, 8.512], [-6.202, -2.505, 8.558], [-6.216, -4.394, 8.535], [-3.113, -4.973, 10.149], [-6.209, -9.849, 10.252], [-6.235, -0.027, 10.3], [-3.099, -6.866, 10.306], [-6.208, -6.858, 10.38], [-6.217, -4.947, 10.416], [-6.189, -1.922, 10.391], [-3.104, -1.805, 10.405], [-7.758, -7.485, 11.164], [-1.544, -2.544, 11.196], [-1.65, -4.364, 11.112], [-4.579, -4.423, 11.1], [-7.792, -9.362, 11.198], [-4.66, -9.307, 11.239], [-4.652, -7.383, 11.318], [-4.64, -2.596, 11.312], [-3.068, -4.744, 12.872], [-3.03, -0.424, 12.902], [-3.047, -9.106, 12.998], [-4.208, -6.911, 13.739], [-4.187, -2.578, 13.753], [-0.998, -0.97, 14.204], [-7.245, -4.801, 14.243], [-7.188, -8.663, 14.285], [-8.277, -6.72, 15.66], [-2.055, -2.872, 15.671], [-5.232, -4.81, 15.687], [-5.137, -0.814, 15.77], [-5.137, -8.779, 15.779], [-3.022, -0.842, 17.205], [-3.03, -8.762, 17.202], [-6.159, -6.779, 17.172], [-3.091, -4.796, 17.19], [-6.139, -2.814, 17.168], [-7.163, -4.793, 18.737], [-4.042, -2.816, 18.712], [-0.934, -0.832, 18.748], [-7.155, -8.779, 18.728], [-4.06, -6.778, 18.695], [-1.902, -2.812, 20.258], [-5.05, -0.829, 20.284], [-5.072, -8.799, 20.251], [-8.179, -6.77, 20.241], [-5.062, -4.792, 20.271]]}}], "notes_on_the_results": {"notes": ["the search could add or remove atoms at the chemical potentials given, as if from a reservoir, and the interface energy includes what that gained; had the two crystals been their only source, with pure elements left over, the same cells would give 2.75 J/m², or less if those elements reacted in turn"]}, "run_times": ["structure search with the learned potential PET-MAD (185 atoms): 737 s on 16 vCPUs (AMD EPYC).", "r²SCAN relaxation in our DFT code (185 atoms): 170 s on 16 vCPUs (Intel Xeon).", "r²SCAN single point in our DFT code (185 atoms): 571 s on 16 vCPUs (Intel Xeon)."]}